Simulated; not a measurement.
{"formula": "Y3Ga5O12", "space_group": "Ia-3d", "property": "a first look at the mean thermal expansion and, from orthorhombic up, each axis's", "method": {"name": "quasi-harmonic phonons in a learned potential, starting from the crystal as relaxed in r²SCAN", "program": "the learned potential PET-MAD", "settings": {"potential": "PET-MAD"}, "run_in": "PET-MAD", "by_quantity": ["bulk modulus: PET-MAD, Reuss's bound at 300 K, on a structure that the potential relaxed and DFT didn't", "Grüneisen parameter, linear thermal expansion: PET-MAD, quasi-harmonic to first order, on a structure that the potential relaxed and DFT didn't, at 300 K", "heat capacity: PET-MAD, quasi-harmonic to first order, at constant pressure, on a structure that the potential relaxed and DFT didn't, at 300 K", "mean linear thermal expansion: PET-MAD, quasi-harmonic to first order, on a structure that the potential relaxed and DFT didn't"], "in_general": "The potential, not DFT, relaxes the crystal, whose phonons are calculated with it pulled and pushed. Grüneisen's relation gives the expansion, at the volume of 0 K. A potential's phonons can change erratically with strain. Which axis expands most is often wrong. The potential gives the forces and stresses. Our own scripts relax the crystal and take its compliance and force constants by finite differences, phonopy interpolates those, and the scripts sum over the modes.", "caveats": ["This first-order formula was chosen here over the full quasi-harmonic one because it matched measured expansions better, and this crystal may have been among those compared."]}, "values": {"mean_linear_thermal_expansion_at_300_K_by_a_learned_potential_in_10⁻⁶/K": 7.1, "mean_linear_thermal_expansion_from_300_to_1000_K_by_a_learned_potential_in_10⁻⁶/K": 8.5, "mean_Grüneisen_parameter_at_300_K_by_a_learned_potential": 1.29, "thermal_pressure_coefficient_at_300_K_by_a_learned_potential_in_MPa/K": 3.51, "Reuss_bulk_modulus_at_300_K_by_a_learned_potential_in_GPa": "163.3 (and 170.0 at 0 K without vibrations)", "heat_capacity_at_constant_pressure_at_300_K_by_a_learned_potential_in_J/(K·mol_of_atoms)": 19.3, "thermal_expansion_along_a_at_300_K_by_a_learned_potential_in_10⁻⁶/K": 7.1, "thermal_expansion_along_b_at_300_K_by_a_learned_potential_in_10⁻⁶/K": 7.1, "thermal_expansion_along_c_at_300_K_by_a_learned_potential_in_10⁻⁶/K": 7.1}, "structure": {"cell": {"a": 12.282}, "sites": [["Y", "24c", 0.125, 0, 0.25], ["Ga", "16a", 0, 0, 0], ["Ga", "24d", 0.375, 0, 0.25], ["O", "96h", 0.0276, 0.0552, 0.6499]], "relaxed_in": "r²SCAN", "starting_structure": "a measured one from the Crystallography Open Database"}, "notes_on_the_results": {"notes": ["Thermal expansion, quasi-harmonic to first order, in the learned potential PET-MAD, which learned r²SCAN. The potential itself relaxed the crystal, to 11.59 Å³ per atom, and every value here is for that structure, which DFT didn't relax. The phonons are on a dense mesh, with the crystal pulled and pushed a little. It leaves out electrons, spins, defects, melting and other changes of phase, and any anharmonicity beyond the modes' shift with strain.", "At 300 K the mean linear coefficient is 7.1 × 10⁻⁶/K. The mean coefficient is 2.6 at 100 K, 5.5 at 200 K, 7.9 at 400 K, 8.3 at 500 K, 8.7 at 700 K, 9.0 at 1000 K and 9.1 at 1300 K, and averages 8.5 from 300 to 1000 K. The modes and the stiffness are kept as at 0 K, so a real crystal's coefficient usually rises further when hot.", "At 300 K the coefficient is the mean Grüneisen parameter, 1.29, times the heat capacity, 2.72 J/(K cm³), over three times the bulk modulus, 165.5 GPa by Reuss's bound, all at the volume that zero-point motion gives at 0 K. The first two multiply to the thermal pressure coefficient, by which the pressure rises at fixed volume: 3.51 MPa/K.", "The lowest third of the modes, at 165 cm⁻¹ on average and with 49% of their kinetic energy on Ga, have a Grüneisen parameter of 1.27, and add 2.9 × 10⁻⁶/K to the mean coefficient. For the middle third (333 cm⁻¹, 74% on O) those are 1.36 and 2.6, and for the highest (583 cm⁻¹, 92% on O) 1.23 and 1.6.", "Zero-point motion changes the static crystal's volume by +0.72%, and warming to 300 K by a further +0.35%. That takes the bulk modulus from the static crystal's 170.0 GPa to 163.3. The heat capacity at 300 K is 19.1 J/(K·mol of atoms) at constant volume, and 19.3 at constant pressure."]}, "run_times": {"this_calculation": ["The learned potential PET-MAD, relaxation (80 atoms): 16 s on 4 vCPUs (Intel Xeon).", "The learned potential PET-MAD, relaxation, and quasi-harmonic phonons in supercells (80-atom unit cell): 4.9 min on 16 vCPUs (AMD EPYC).", "Together these used 79 vCPU-minutes."]}}